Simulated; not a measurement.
{"formula": "KCeTeBr2", "space_group": "Cmcm", "property": "relaxed structure and formation energy", "method": {"name": "r²SCAN+rVV10", "program": "dft"}, "notes": ["A learned potential took the relaxation's first steps, and DFT finished it. No distortion of lower symmetry was looked for, except any that an order of spins or orbitals brings, so the crystal may be unstable against one.", "The values with spin–orbit coupling rest on a further run, with no atom moved and the spins started along c. All the others leave it out.", "The hull is built from a list of measured and predicted phases of these elements, in the same method. Most of those were relaxed by a learned potential and then loosely by DFT, which in a few left the potential's cell as it was.", "The formation energy is relative to bcc K, fcc Ce, trigonal Te and solid Br₂.", "Our list of phases has no other structure of this formula, so none was compared.", "r²SCAN leaves the 4f electron of trivalent Ce at the Fermi level, which can make an insulator a metal. A partly filled 4f shell has several states in r²SCAN, and a calculation can end in one that is up to 0.1 eV per atom above the lowest.", "Beside the open 4f shell of trivalent Ce, Eu or Yb, the gap in r²SCAN+rVV10 usually opens at the 4f levels, and was 4 to 8 times too narrow in our tests on five oxides.", "r²SCAN+rVV10 can choose the wrong magnetic order, or give one to a crystal that really has none.", "The moment on Ce is the spin alone, without the orbital moment, which opposes the spin and is usually larger."], "values": {"formation_energy_eV_per_atom": -1.909, "energy_above_hull_meV_per_atom": 69, "cohesive_energy_eV_per_atom": 4.06, "band_gap_eV": 0.41, "gap_is_direct": false, "least_direct_gap_eV": 0.44, "density_g_per_cm3": 4.18, "volume_Å3_per_atom": 37.06, "magnetic_order": "antiferromagnetic", "kind_of_order_is_decided_in_this_method": true, "net_moment_μB_per_formula_unit": 0.0, "formation_energy_with_spin_orbit_eV_per_atom": -1.903, "band_gap_with_spin_orbit_eV": 0.36, "dimensions_of_bonding": 3, "is_polar": false, "nearest_neighbours_Å": {"Ce–Br": 2.88, "Ce–Te": 3.2, "K–Br": 3.29}, "neighbours": {"K": "6 Br (4 at 3.29 and 2 at 3.31 Å) and 1 Te at 3.78 Å", "Ce": "2 Br at 2.88 Å (180° apart) and 4 Te at 3.20 Å [CeBr₂Te₄ octahedron]", "Te": "4 Ce at 3.20 Å and 1 K at 3.78 Å", "Br": "1 Ce at 2.88 Å and 3 K (2 at 3.29 and 1 at 3.31 Å)"}, "lowest_mixture_of_other_formulas": [{"formula": "K2CeBr5", "space_group": "Pnma", "share_of_atoms": 0.533, "formation_energy_eV_per_atom": -2.126, "structure_is_from": "the Materials Project"}, {"formula": "Ce2Te3", "space_group": "Pnma", "share_of_atoms": 0.333, "formation_energy_eV_per_atom": -1.74, "structure_is_from": "the Materials Project"}, {"formula": "KBr", "space_group": "Fm-3m", "share_of_atoms": 0.133, "formation_energy_eV_per_atom": -1.979, "structure_is_from": "the Materials Project"}], "energy_above_that_mixture_meV_per_atom": 69}, "structure": {"cell": {"a": 4.573, "b": 18.072, "c": 8.967}, "sites": [["K", "4c", 0, 0.2913, 0.25], ["Ce", "4a", 0, 0, 0], ["Te", "4c", 0, 0.5006, 0.25], ["Br", "8f", 0, 0.1592, 0.5051]], "relaxed_in": "r²SCAN+rVV10", "before_relaxation": {"source": "a calculated one from the Alexandria database", "space_group": "Cmcm", "cell": {"a": 4.585, "b": 18.575, "c": 8.909}, "sites": [["K", "4c", 0, 0.2927, 0.25], ["Ce", "4a", 0, 0, 0], ["Te", "4c", 0, 0.4992, 0.25], ["Br", "8f", 0, 0.1555, 0.5006]]}}, "notes_on_the_results": {"notes": ["Through its 4 Te and 2 Br, Ce shares edges with 4 Ce, and corners with 4 Ce (Ce–Te–Ce 180°). That count leaves out K.", "The band gap is indirect, from the zone-boundary point k = (0.5, 0.5, 0.5) to the zone-boundary point k = (0, 1, 0). The least direct gap lies at the zone-boundary point k = (0, 1, 0). Here k is in the reciprocal axes of the conventional cell.", "Spin–orbit coupling changes the gap by at most a third, and on average narrows the direct gaps by under a third of the least one, so the bands are taken not to be inverted by it."], "on_the_method": {"known_error": "On compounds with a large volume per atom in our tests, it missed measured formation enthalpies by 0.06 eV per atom and volumes by 1.7% on average. Its competing phases and elements may have used any of our builds. Put on one zero, their energies agreed within 0.13 meV per atom in nine of ten, but about one magnetic run in fifty ended in another state."}}, "run_times": {"relaxation_and_ground_state": ["The learned potential PET-MAD, first guess at the structure, which DFT may not use (10 atoms): 10 s on 4 vCPUs (AMD EPYC).", "r²SCAN+rVV10 single point, 4 runs (10 atoms, spin-polarised): from 94 s (80 k-points, light settings) to 3.9 min (24 k-points) on 4 vCPUs (Intel Xeon), summing to 9.2 min.", "r²SCAN+rVV10 single point, 9 runs (spin-polarised): from 30 s (10 atoms, 60 k-points, light settings) to 2.3 min (20 atoms, 40 k-points, light settings) on 16 vCPUs (Intel Xeon), summing to 9.7 min.", "r²SCAN+rVV10 relaxation, 3 runs (10 atoms, spin-polarised): from 1.7 min to 3.0 min (both of those: 144 k-points, 2 steps) on 16 vCPUs (Intel Xeon), summing to 7.5 min.", "r²SCAN+rVV10 single point (10 atoms, 60 k-points, light settings): 12 s on 4 vCPUs (Intel Xeon).", "r²SCAN+rVV10 single point with band energies, 3 runs (10 atoms, spin-polarised): from 60 s (40 k-points, bands at 13 k-points) to 2.7 min (144 k-points, bands at 32 k-points) on 16 vCPUs (Intel Xeon), summing to 5.0 min.", "r²SCAN+rVV10+SOC single point with band energies, 2 runs (10 atoms, 40 k-points): 6.0 min (bands at 13 k-points) and 8.4 min (with a search for the band edges over many further k-points) on 16 vCPUs (Intel Xeon).", "Together these used 10 vCPU-hours."]}}